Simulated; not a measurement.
{"formula": "BN", "space_group": "P6_3/mmc", "property": "a dopant's or impurity's charge states, levels and formation energy", "of": {"defect": "Al on B's site"}, "series": ["Guests on B's site in BN (P6_3/mmc)", "Al on B's site in different crystals"], "results": {"r²SCAN+rVV10": {"method": {"name": "r²SCAN+rVV10 supercell at one k-point, searched from several starting structures in PBEsol, corrected for its size, and set against HSE06's band edges, with the energies of the states that are stable or nearly so from a larger supercell of 200 atoms", "program": "VASP 6.6.1 for the supercells and the alignment of the band edges, and our DFT code for the host's permittivities, gap in HSE06 and competing phases, with our own scripts for the search, the relaxations and the size correction", "known_error": "As it's run here, against 16 measured levels of s and p elements on a site (12 in Si or Ge), this method was 0.09 eV off on average, or 7% of the gap (34% at worst), where guessing mid-gap is 31% off. That passed our mark. It gave no value for 2 more. The tests of the method as it's run here weren't blind: the calculation, and our rules for which values count, were refined after results on those cases had been seen, though nothing was fitted to them. Localised holes have come out as much as 0.8 eV too deep, which for Zn in Ga₂O₃ was 108% of the measured depth. Formation energies were checked only for 8 interstitial 3d metals in Si, and were 0.43 eV (16%) from measured ones on average, and mostly too low.", "formation_energies": "They are VASP's, all lowered by 0.01 eV, which is our DFT code's difference from it on single points at a charge of 0, each with its own elements. That is because VASP's PAW files here are lighter."}, "values": {"host_band_gap_in_HSE06_eV": 5.51, "stable_charges": [1, 0, -2], "further_charges_may_be_stable": true, "transition_levels": [{"charges": "+1/0", "rests_on": "the carrier's orbital in the distorted cell without it, which avoids self-interaction", "above_valence_band_eV": 0.61, "below_conduction_band_eV": 4.91, "kind": "hole localised at the defect"}, {"charges": "0/-2", "above_valence_band_eV": 5.07, "below_conduction_band_eV": 0.44}], "formation_energy_with_fermi_level_at_valence_band_top_eV": {"+1": 2.33, "0": 2.94, "-1": 8.02, "-2": 13.08}, "formation_energy_with_fermi_level_in_mid_gap_eV": 2.94, "growth_for_these_energies": {"favours_the_defect": "most", "chemical_potentials_from_elements_at_0_K_eV": {"Al": -0.54, "B": 0.0}, "in_equilibrium_with": ["solid AlN from the Materials Project"]}, "unpaired_electrons": {"+1": 1, "0": 0, "-2": 0}}, "bader_charges": {"method": "Bader's partition of r²SCAN+rVV10's density in our DFT code, on VASP's structures and spins, in units of e. They are usually much smaller than formal charges.", "by_the_cell's_charge": {"0": {"guest": 2.52, "atom_that_it_replaces": 2.31, "nearest_neighbours": [{"element": "N", "count": 4, "mean_charge": -2.36, "in_the_perfect_crystal": -2.31}]}, "−2": {"guest": 2.38, "atom_that_it_replaces": 2.31, "nearest_neighbours": [{"element": "B", "count": 1, "mean_charge": 0.97, "in_the_perfect_crystal": 2.31}, {"element": "N", "count": 3, "mean_charge": -2.35, "in_the_perfect_crystal": -2.31}]}}}, "second_code": {"method": "Our DFT code repeated the stable states in r²SCAN+rVV10 as single points on VASP's structures and spins, with its own PAW files and its own energies of the elements. It then searched each for a lower electronic state, with the spin free and the atoms held. The structures, the band edges, any change in a larger supercell and any hydrogen-like estimate are taken from the first calculation, so those aren't checked. For a localised carrier only the closed shell at its structure was repeated, since its energy is taken from that.", "levels_above_valence_band": {"(+1/0)": {"VASP_eV": 0.61, "dft_eV": 0.59, "difference_as_percent_of_the_gap": -0.3}, "(0/−2)": {"VASP_eV": 5.07, "dft_eV": 5.07, "difference_as_percent_of_the_gap": 0.0}}, "formation_energy_from_the_elements_in_mid_gap": {"VASP_eV": 2.41, "dft_eV": 2.39, "difference_as_percent": -0.6}, "search_by_charge": {"0": "It found no state more than 0.05 eV lower.", "−2": "It found no state more than 0.05 eV lower."}}, "g0w0": {"method": "Our DFT code ran G₀W₀ from r²SCAN, without spin–orbit coupling, on the host's own cell, with a k-mesh of 6×6×2, and on the defect's closed shells, with the supercell's 96 sites and one k-point. A closed shell's quasiparticle gives the level with the atoms held, and our own code corrects that for the cell's size, taking its charge as a point. VASP's energy of the relaxation that follows is added where an electron leaves, and subtracted where one arrives. A level that takes several electrons at once is the mean of its steps. These levels weren't converged in the cell's size or checked against measurements, and a d or f level can depend strongly on the functional from which G₀W₀ starts.", "host's_gap_eV": 6.34, "levels": {"(0/−2)": {"r²SCAN+rVV10's_level_as_percent_of_HSE06's_gap": 92, "G₀W₀'s_level_above_its_valence_band_eV": 5.6, "as_percent_of_its_gap": 88, "steps": [{"from_charge": 0, "to_charge": -1, "G₀W₀'s_level_with_the_atoms_held_eV": 6.5, "r²SCAN+rVV10's_relaxation_energy_eV": 0.72, "change_in_a_larger_supercell_eV": -0.04}, {"from_charge": -2, "to_charge": -1, "G₀W₀'s_level_with_the_atoms_held_eV": 4.47, "r²SCAN+rVV10's_relaxation_energy_eV": 1.09, "change_in_a_larger_supercell_eV": -0.08}]}}}}, "HSE06": {"method": {"name": "HSE06 supercell at one k-point, with the atoms relaxed from where r²SCAN+rVV10 left them after a search in PBEsol, and corrected for its size, with r²SCAN+rVV10's changes of energy in a larger supercell of 200 atoms", "program": "Our DFT code, after the semilocal runs in VASP 6.6.1, with our own scripts for the search, the relaxations and the size correction", "known_error": "As it's run here, against 18 measured levels of s and p elements on a site (13 in Si or Ge), this method was 0.08 eV off on average, or 9% of the gap (36% at worst), and mostly too high, where guessing mid-gap is 32% off. That passed our mark. The tests of the method as it's run here weren't blind: the calculation, and our rules for which values count, were refined after results on those cases had been seen, though nothing was fitted to them. It usually binds a localised hole less deeply than the study in r²SCAN does."}, "values": {"stable_charges": null, "transition_levels": null}}, "DD-RSH-CAM": {"method": {"name": "DD-RSH-CAM supercell at one k-point, with the atoms relaxed from where r²SCAN+rVV10 left them after a search in PBEsol, and corrected for its size, with r²SCAN+rVV10's changes of energy in a larger supercell of 200 atoms", "program": "Our DFT code, after the semilocal runs in VASP 6.6.1, with our own scripts for the search, the relaxations and the size correction", "known_error": "As it's run here, against 16 measured levels of s and p elements on a site (13 in Si or Ge), this method was 0.10 eV off on average, or 10% of the gap (42% at worst), and mostly too high, where guessing mid-gap is 31% off. That passed our mark. It gave no value for 2 more. The tests of the method as it's run here weren't blind: the calculation, and our rules for which values count, were refined after results on those cases had been seen, though nothing was fitted to them. Localised holes have come out over 1 eV too deep, which for Li in MgO is over 150% of the measured depth."}, "values": {"host_band_gap_eV": 6.73, "stable_charges": [1, 0, -2], "further_charges_may_be_stable": true, "transition_levels": [{"charges": "+1/0", "above_valence_band_eV": 0.65, "below_conduction_band_eV": 6.08}, {"charges": "0/-2", "above_valence_band_eV": 5.96, "below_conduction_band_eV": 0.77}]}}}, "agreement": "The functionals r²SCAN+rVV10 and DD-RSH-CAM agree that this defect can turn positive (a donor level) or negative (an acceptor level), and that it is stable at a charge of +1, 0 and −2. A level counts here however deep it is, and needn't dope the crystal. Further charges may be stable in each. The defect has no settled list of charges in HSE06. Of the levels that can be compared, (0/−2) differs most: r²SCAN+rVV10 and DD-RSH-CAM put it 92% and 89% of the way up their gaps, and differ by 3% of the gap. Levels that aren't settled in HSE06 are left out of this comparison, and may differ more. These results aren't independent: the hybrids start from r²SCAN+rVV10's structures and spins, or from each other's, and try no other charge, and r²SCAN+rVV10 takes HSE06's band edges.", "formation_energy_from_the_elements_in_mid_gap": {"about": "The guest comes from its element at 0 K, and any atom that it replaces returns to its own, so no compound limits their chemical potentials. The Fermi level is in the middle of HSE06's gap, and each method has its own lowest charge there. The elements have r²SCAN's structures and magnetic orders in each method, but for weak moments and moves worth under 0.05 eV, and any change that r²SCAN found in a larger supercell is added in each. Unless it's noted otherwise, the r²SCAN and rev-vdW-DF2 values are VASP's, shifted by our DFT code's difference from it on single points in r²SCAN. The HSE06 value comes from the same code and supercells as its levels, with no dispersion forces. The rev-vdW-DF2 value comes from single points in VASP on r²SCAN's structures and spins, at each charge within 0.5 eV of the lowest in r²SCAN. HSE06's and rev-vdW-DF2's formation energies haven't been checked against measurements.", "r²SCAN+rVV10": {"program": "VASP, shifted towards our DFT code", "charge": 0, "energy_eV": 2.39}, "HSE06": {"no_value": "It isn't settled in this method."}, "rev-vdW-DF2": {"program": "VASP, shifted towards our DFT code", "charge": 0, "energy_eV": 2.53}, "agreement": {"on_the_sign": "they agree", "spread_eV": 0.14, "spread_as_percent_of_the_mean_size": 6}}, "explaining_quantities": {"about": "These are for the first supercell, and the charges that came out stable, except those whose energy is only an estimate. Each functional relaxes from the last one's structure, and stops once it's predicted to gain under 8 meV more (16 in r²SCAN, after its first step), so distances may be a few hundredths of an Å off its own minimum, or still the last one's. One k-point can split bonds that should be equal, by as much as 6% for a soft centre in a narrow gap, and so a splitting of that size doesn't show a real distortion. A guest's move off its site may be false too. Orbitals are Kohn–Sham ones at the supercell's one k-point, which misses the band edges, and count from that functional's own valence-band top with no correction for the cell's charge, so they aren't transition levels. The nearest atoms needn't all be bonded.", "host_band_edges_on_r²SCAN+rVV10's_structure_with_the_mean_potentials_aligned": {"r²SCAN+rVV10": {"valence_band_top_eV": 0.0, "conduction_band_bottom_eV": 4.76}, "HSE06": {"valence_band_top_eV": -0.55, "conduction_band_bottom_eV": 4.96}}, "host_static_permittivity_in_r²SCAN_principal_values": [3.2, 6.3, 6.3], "r²SCAN+rVV10": {"moments_and_shares": "within VASP's atomic spheres", "nearest_atoms_of_the_replaced_atom_Å": {"N": [1.44, 1.44, 1.44]}, "by_charge": {"+1": {"nearest_atoms_Å": {"N": [1.76, 1.77, 1.82, 1.98]}, "guest_off_its_site_Å": 1.08, "largest_move_of_a_host_atom_Å": 0.36, "percent_of_the_trapped_carrier_on_the_guest": 1}, "0": {"nearest_atoms_Å": {"N": [1.74, 1.74, 1.74, 2.06]}, "guest_off_its_site_Å": 0.98, "largest_move_of_a_host_atom_Å": 0.41, "the_cell's_moment_μB": 0, "highest_filled_orbital": {"eV": 0.11, "percent_on_the_guest": 0}, "lowest_empty_orbital": {"eV": 4.92, "percent_on_the_guest": 0}}, "-2": {"nearest_atoms_Å": {"N": [1.82, 1.82, 1.84], "B": [2.18]}, "guest_off_its_site_Å": 0.92, "largest_move_of_a_host_atom_Å": 0.57, "the_cell's_moment_μB": 0, "highest_filled_orbital": {"eV": 2.94, "percent_on_the_guest": 18}, "lowest_empty_orbital": {"eV": 5.12, "percent_on_the_guest": 0}}}}, "HSE06": {"moments_and_shares": "Hirshfeld's and Voronoi's, in our DFT code", "nearest_atoms_of_the_replaced_atom_Å": {"N": [1.44, 1.44, 1.44]}, "by_charge": {"0": {"is_settled": false, "nearest_atoms_Å": {"N": [1.74, 1.75, 1.75, 2.08]}, "guest_off_its_site_Å": 0.95, "largest_move_of_a_host_atom_Å": 0.39, "the_cell's_moment_μB": 0, "highest_filled_orbital": {"eV": 0.08, "percent_on_the_guest": 1}, "lowest_empty_orbital": {"eV": 5.65, "percent_on_the_guest": 2}}, "-2": {"is_settled": false, "nearest_atoms_Å": {"N": [1.84, 1.84, 1.84], "B": [2.18]}, "guest_off_its_site_Å": 0.93, "largest_move_of_a_host_atom_Å": 0.54, "the_cell's_moment_μB": 0, "highest_filled_orbital": {"eV": 3.14, "percent_on_the_guest": 20}, "lowest_empty_orbital": {"eV": 5.87, "percent_on_the_guest": 0}}}}, "DD-RSH-CAM": {"moments_and_shares": "Hirshfeld's and Voronoi's, in our DFT code", "nearest_atoms_of_the_replaced_atom_Å": {"N": [1.44, 1.44, 1.44]}, "by_charge": {"+1": {"nearest_atoms_Å": {"N": [1.74, 1.75, 1.82, 2.0]}, "guest_off_its_site_Å": 1.02, "largest_move_of_a_host_atom_Å": 0.32, "the_cell's_moment_μB": 1, "moment_on_the_guest_μB": 0.03, "highest_filled_orbital": {"eV": -0.06, "percent_on_the_guest": 1}, "lowest_empty_orbital": {"eV": 2.12, "percent_on_the_guest": 2}}, "0": {"nearest_atoms_Å": {"N": [1.74, 1.74, 1.74, 2.09]}, "guest_off_its_site_Å": 0.89, "largest_move_of_a_host_atom_Å": 0.34, "the_cell's_moment_μB": 0, "highest_filled_orbital": {"eV": 0.06, "percent_on_the_guest": 1}, "lowest_empty_orbital": {"eV": 6.89, "percent_on_the_guest": 3}}, "-2": {"nearest_atoms_Å": {"N": [1.82, 1.83, 1.83], "B": [2.21]}, "guest_off_its_site_Å": 0.9, "largest_move_of_a_host_atom_Å": 0.52, "the_cell's_moment_μB": 0, "highest_filled_orbital": {"eV": 3.41, "percent_on_the_guest": 21}, "lowest_empty_orbital": {"eV": 7.11, "percent_on_the_guest": 0}}}}}, "structure": {"host": {"relaxed_in": "r²SCAN+rVV10", "relaxed_by": "our DFT code", "cell": {"a": 2.501, "c": 6.529}, "sites": [["B", "2c", "1/3", "2/3", 0.25], ["N", "2d", "1/3", "2/3", 0.75]], "starting_structure": "a measured one from the Crystallography Open Database"}, "defect_in_r²SCAN+rVV10": {"supercell_vectors_Å": [[3.751, -6.497, 6.529], [-7.502, 0.0, 6.529], [-5.001, -8.662, 0.0]], "the_16_nearest_atoms_from_the_guest_by_charge_Å": {"+1": [["N", 1.36, -0.82, -0.75], ["N", -0.04, 1.59, -0.77], ["N", -1.4, -0.8, -0.84], ["N", -0.01, 0.0, 1.98], ["B", 1.28, -0.75, 2.21], ["B", -0.01, 1.48, 2.21], ["B", -1.3, -0.75, 2.21], ["B", 2.52, -0.03, -0.98], ["B", 1.23, 2.19, -1.0], ["B", 1.28, -2.21, -1.02], ["B", -1.28, 2.22, -1.02], ["B", -1.27, -2.22, -1.09], ["B", -2.57, 0.02, -1.07], ["N", 2.48, 1.43, -0.99], ["N", -0.01, -2.9, -1.09], ["N", -2.52, 1.45, -1.08]], "0": [["N", 1.41, -0.81, -0.61], ["N", 0.0, 1.63, -0.61], ["N", -1.41, -0.81, -0.63], ["N", 0.0, 0.0, 2.06], ["B", 1.25, 2.21, -0.89], ["B", 1.3, -2.19, -0.86], ["B", -1.29, -2.19, -0.89], ["B", 2.55, -0.02, -0.86], ["B", -1.26, 2.22, -0.87], ["B", -2.55, -0.02, -0.87], ["B", 1.28, -0.74, 2.28], ["B", 0.0, 1.48, 2.29], ["B", -1.28, -0.74, 2.29], ["N", 0.0, -2.88, -0.89], ["N", -2.5, 1.45, -0.87], ["N", 2.5, 1.44, -0.89]], "-2": [["N", -1.37, -1.11, -0.45], ["N", 1.36, -1.11, -0.5], ["N", -0.01, 1.18, -1.41], ["B", -0.01, 1.0, 1.93], ["B", -1.24, 1.84, -1.14], ["B", 1.22, 1.84, -1.17], ["B", 2.52, -0.38, -0.8], ["B", -2.53, -0.38, -0.77], ["N", -0.01, -0.39, 2.68], ["N", -2.5, 1.08, -0.94], ["B", -1.28, -2.5, -0.63], ["B", 1.27, -2.51, -0.64], ["N", 2.48, 1.08, -0.98], ["B", 1.23, -1.08, 2.62], ["B", -1.25, -1.08, 2.65], ["N", 1.25, 1.81, 2.35]]}}}, "notes": {"on all the methods": ["Charges from +2 to −2 were calculated, in a supercell of 96 atoms whose images lie 9.9 Å apart. There, at one mean-value k-point, away from Γ, VASP relaxed 30 defect structures with PBEsol, and then, with r²SCAN+rVV10, the best at each charge that the defect held. A relaxation stops, often at its first step in the second functional, once it is predicted to gain under 4 meV more in the first or 8 meV in the second (16 after its first step), and that gain is counted. One that runs out of steps may have up to 50 meV left. The size correction (after Kumagai and Oba) uses a static permittivity of 3.2 to 6.3 by axis. Of the structures in PBEsol, 12 began from random distortions, at charges of 0, −1 and −2. Where PBEsol left other forms near the best there, the lowest few were relaxed in r²SCAN+rVV10 too. Last, five in PBEsol began from the best structure of a nearby charge. That stage found no clearly lower state that is counted.", "An electron that might trap itself beside it wasn't sought.", "Every value leaves out spin–orbit coupling, which in r²SCAN+rVV10 hardly changes the host's gap.", "The host was relaxed with its symmetry kept. On a coarser k-mesh that both codes took, VASP's gap with the supercell's PAW files differs from our DFT code's in HSE06 by −0.008 eV (−0.1%), and in DD-RSH-CAM by −0.008 eV (−0.1%).", "DD-RSH-CAM's share of exact exchange comes from the electronic permittivity in r²SCAN, and wasn't made self-consistent. Fitted to the screening in the random-phase approximation on r²SCAN's bands, its inverse range is 1.42 Å⁻¹.", "The search can still miss a lower structure. In 91 settled defects of a random sample, twelve further random starting structures at each charge that they held lowered the least energy at some Fermi level by over 0.1 eV in 11, in r²SCAN's first supercell. The median of those falls was 0.4 eV (17% of the gap), and the largest 1.9 eV. Counting unstable charges too, 27 of 424 states fell by over 0.1 eV. This record's values include no such further random structures.", "To scale any error here, 0.1 eV is 1.8% of this crystal's gap in HSE06. The tests and other runs of ours that the methods' notes cite mostly used earlier builds of the programs."], "on r²SCAN+rVV10": ["Aligned by the mean electrostatic potential, HSE06's valence-band top lies 0.55 eV below r²SCAN+rVV10's, and its conduction-band bottom 0.21 eV above r²SCAN+rVV10's, whose gap is 4.76 eV with the supercell's settings. Unless it is said below, a deep level stays put while those edges move, so its depth changes by that edge's shift.", "With r²SCAN+rVV10, VASP also relaxed the states that are stable or nearly so in a larger supercell, of 200 atoms whose images lie 12.5 Å apart, and corrected them likewise. That changed their energies by −0.09 eV at +1 with the hole trapped, +0.01 eV at 0, −0.03 eV at −1 and −0.12 eV at −2. The results include those changes, while the structures and the relaxation that follows a capture are the first cell's. Any other charge takes the change of the nearest one that was repeated without a trapped carrier. Counting from the valence-band top, the first cell alone gave (+1/0) at 0.50 eV; (0/−1) at 5.13 eV; (−1/−2) at 5.14 eV. A still larger cell might move (+1/0) by up to as much again, either way.", "At the level (+1/0) the hole is localised on a single N (one with 1 Al and 2 B neighbours). Its energy is taken from the orbital that it empties, in the distorted cell with that orbital filled, since r²SCAN would spread it out, and moves with the valence-band top from r²SCAN to HSE06. The level (0/−2) takes more than one electron at once, but there the charge −1 lies 0.02 eV higher, so near that a negative U isn't shown.", "At a charge of 0, it has 4 N at 1.74 to 2.06 Å, where B had 3 N at 1.44 Å, and lies 1.0 Å off the site. At a charge of −2, it has 3 N at 1.83 Å and 1 B at 2.18 Å, where B had 3 N at 1.44 Å, and lies 0.9 Å off the site. At a charge of +1 the defect has the localised hole. 49% of its orbital is on one N, with 9% on another N nearby. The first N's 2 bonds to B, of 1.41 Å, lengthen by 0.04 Å, and its bond to Al, of 1.74 Å, lengthens by 0.07 Å.", "The following capture's numbers are only for information, and aren't settled, since the carrier is loosely trapped, and in an earlier test in GaN such a one's emission came out 0.8 eV too low, or 23% of its gap. At a charge of +1 the defect can capture an electron from the conduction-band bottom, which frees 4.91 eV. The atoms then move, by 1.3 amu^½ Å in mass-weighted distance, and give 0.53 eV to phonons, so the emission peaks at 4.38 eV. Of that relaxation, 0.13 eV is the correction for the cell's size, mostly for the ions' polarisation beyond it. The motion and its forces are only those within the cell. By the forces that set off that motion, the phonons' mean energy is 118 meV, and so the Huang–Rhys factor is 4.5. That makes the band 0.59 eV wide at half its height in the cold, and 0.59 eV at 300 K. The two states' parabolas cross 9.1 eV up, which is the classical barrier to capture without light. Any error in HSE06's gap passes into these energies.", "Each layer's mean position in its plane was held, since in a supercell one defect can make whole layers slide, as it couldn't in a large crystal.", "N₂ is taken as no richer than at 1000 K and 1 bar, and all else is at 0 K.", "The supercell's shape and volume were held, and the strain around this Al reaches its images, so the formation energies may be too high or too low.", "In GaN, two holes that spread as far over their neighbours as this one still came out about 0.2 eV too deep, or 6% of its gap, in the larger supercell. HSE06 often makes so wide a gap too narrow, by a few tenths of an eV or, in the widest, by over 2 eV, so levels may lie further from one edge or both than is given, and one just inside the true gap may be missed. The edges' error also passes into the formation energies of charged states, and of those with a shallow or localised carrier.", "The chemical potentials rest on energies at 0 K in r²SCAN+rVV10, by our DFT code, of the elements, the host and any competing phases, each relaxed within its symmetry and searched for lower magnetic states in small cells. Those phases were picked from lists of known and predicted crystals by earlier calculations and learned potentials' estimates, so one may have been missed. Unmeasured cells that seem to be only the host with a little of the guest weren't counted.", "The formation energy depends only on the difference between the two chemical potentials, and other pairs may give the same.", "This Al has its usual valence at a charge of 0, so at −2 the last electrons may be trapped on the host's atoms beside it.", "Only the nearest neighbours are listed, so longer bonds may be left out."], "on HSE06": ["Our DFT code then relaxed the perfect cell and five of the defect's structures in HSE06, on the same lattice but without dispersion forces. The perfect cell's atoms hardly moved. The valence-band top is the perfect cell's highest level, moved by HSE06's step from its k-point to the true top, and the gap of 5.5 eV is HSE06's by our DFT code.", "At each structure's end our DFT code searched for a lower electronic state, with the net spin free. The atoms were held in that search, so it can miss a state that is lower only once they have moved. For the states that count it found none more than 0.03 eV lower.", "With r²SCAN+rVV10, VASP also relaxed the states that are stable or nearly so in a larger supercell, of 200 atoms whose images lie 12.5 Å apart, and corrected them likewise. That changed their energies by −0.09 eV at +1, +0.01 eV at 0, −0.03 eV at −1 and −0.12 eV at −2. HSE06 wasn't run in that cell, and its energies at those charges are given the same changes. A still larger cell might move a level by up to as much again, either way. Any other charge takes the change of the nearest one that was repeated without a trapped carrier. Where its own hole is spread and not trapped, that state takes the change of the one without it.", "Its levels in HSE06 aren't settled, since the study in r²SCAN, with self-interaction taken out, traps a hole on it, and the hybrid binds it less than that study does, and by under 0.6 eV if at all, starting from a structure from that study.", "Counting from the valence-band top, the study from r²SCAN+rVV10's energies, in the same gap, has (+1/0) at 0.61 eV; (0/−2) at 5.07 eV. That study's energy at a charge of +1 isn't plain r²SCAN's, whose self-interaction tends to spread a carrier. The trapped hole's energy is taken from its orbital, as calculated in the same structure without that carrier.", "These further numbers aren't settled. By HSE06's own states, at +1, 0, −1 and −2, (+1/0) lies 0.04 eV above the valence-band top, and (0/−2) lies 0.38 eV below the conduction-band bottom."], "on DD-RSH-CAM": ["Our DFT code then relaxed the perfect cell and five of the defect's structures in DD-RSH-CAM, on the same lattice but without dispersion forces. The perfect cell's atoms hardly moved. The valence-band top is the perfect cell's highest level, moved by DD-RSH-CAM's step from its k-point to the true top, and the gap of 6.7 eV is DD-RSH-CAM's by our DFT code. DD-RSH-CAM's share of exact exchange falls from 100% at short range to 26% at long range, which is the inverse of the crystal's electronic permittivity, and is half way between at 0.3 Å.", "At each structure's end our DFT code searched for a lower electronic state, with the net spin free. The atoms were held in that search, so it can miss a state that is lower only once they have moved. For the states that count it found none more than 0.03 eV lower.", "With r²SCAN+rVV10, VASP also relaxed the states that are stable or nearly so in a larger supercell, of 200 atoms whose images lie 12.5 Å apart, and corrected them likewise. That changed their energies by −0.09 eV at +1, +0.01 eV at 0, −0.03 eV at −1 and −0.12 eV at −2. DD-RSH-CAM wasn't run in that cell, and its energies at those charges are given the same changes. A still larger cell might move a level by up to as much again, either way. Any other charge takes the change of the nearest one that was repeated without a trapped carrier. Where its own hole is spread and not trapped, that state takes the change of the one without it.", "As the Fermi level rises through the gap, the defect's charge goes from +1 to 0, then −2. (+1/0) lies 0.65 eV above the valence-band top and 6.08 eV below the conduction-band bottom. (0/−2) lies 5.96 eV above the valence-band top and 0.77 eV below the conduction-band bottom. It takes more than one electron at once, but there the charge −1 lies 0.09 eV higher, so near that a negative U isn't shown.", "Counting from the valence-band top, the study from r²SCAN+rVV10's energies, in HSE06's gap of 5.5 eV, has (+1/0) at 0.61 eV; (0/−2) at 5.07 eV. That puts (+1/0) 4.91 eV and (0/−2) 0.44 eV below HSE06's conduction-band bottom. That study's energy at a charge of +1 isn't plain r²SCAN's, whose self-interaction tends to spread a carrier. The trapped hole's energy is taken from its orbital, as calculated in the same structure without that carrier.", "At a charge of 0, it has 4 N at 1.74 to 2.09 Å, where B had 3 N at 1.44 Å, and lies 0.9 Å off the site. At a charge of +1, with one unpaired electron and 62% of the atoms' spin on one N, it has 4 N at 1.74 to 2.00 Å, where B had 3 N at 1.44 Å, and lies 1.0 Å off the site. At a charge of −2, it has 3 N at 1.83 Å and 1 B at 2.21 Å, where B had 3 N at 1.44 Å, and lies 0.9 Å off the site.", "The defect's own relaxation in DD-RSH-CAM gained 0.27 eV at +1, 0.06 eV at 0, 0.06 eV at −1 and 0.07 eV at −2. With self-interaction taken out, the study in r²SCAN traps a hole 0.61 eV from the valence-band top, at a charge of +1. Methods can differ by half an eV or more on such a carrier, even on one structure.", "The following capture's numbers are only for information, and aren't settled, since one of its two states isn't counted as stable. At a charge of −2 the defect can capture a hole from the valence-band top, which frees 5.87 eV. The atoms then move, by 1.7 amu^½ Å in mass-weighted distance, and give 1.14 eV to phonons, so the emission peaks at 4.73 eV. Of that relaxation, 0.13 eV is the correction for the cell's size, mostly for the ions' polarisation beyond it. The motion and its forces are only those within the cell. By the forces that set off that motion, the phonons' mean energy is 105 meV, and so the Huang–Rhys factor is 11. That makes the band 0.82 eV wide at half its height in the cold, and 0.83 eV at 300 K. The two states' parabolas cross 4.9 eV up, which is the classical barrier to capture without light. Any error in DD-RSH-CAM's gap passes into these energies. This capture is at the level (−1/−2), 5.87 eV above the valence-band top and 0.86 eV below the conduction-band bottom. That isn't among the levels above, since the state at a charge of −1 misses being stable by 0.09 eV where it comes nearest. In that state, with one unpaired electron and 58% of the atoms' spin on one B, one Al and one N, it has 3 N at 1.78 Å, where B had 3 N at 1.44 Å, and lies 0.9 Å off the site.", "Each layer's mean position in its plane was held, since in a supercell one defect can make whole layers slide, as it couldn't in a large crystal.", "The search can miss holes that are trapped on separate anions, and the hybrid was given a further start for them only where its notes say so, on one choice of atoms. So a state with several holes may lie lower than any here, by some tenths of an eV or more, which would move or add levels on the valence band's side.", "This Al has its usual valence at a charge of 0, so at −2 the last electrons may be trapped on the host's atoms beside it.", "Only the nearest neighbours are listed, so longer bonds may be left out."]}, "run_times": ["HSE06 single point, with a search for lower states, in our DFT code (96 atoms): 127 s on 8 vCPUs (AMD EPYC).", "HSE06 relaxation, with a search for lower states, in our DFT code (96 atoms): 59 s on 8 vCPUs (AMD EPYC).", "HSE06 band edges of the host in our DFT code (4 atoms): 4 s on 16 vCPUs (AMD EPYC).", "HSE06 relaxation, with a search for lower states, in our DFT code, 5 runs (96 atoms): 14 to 26 s each on one H200.", "DD-RSH-CAM single point, with a search for lower states, in our DFT code (96 atoms): 214 s on 8 vCPUs (AMD EPYC).", "DD-RSH-CAM relaxation, with a search for lower states, in our DFT code (96 atoms): 92 s on 8 vCPUs (AMD EPYC).", "DD-RSH-CAM band edges of the host in our DFT code (4 atoms): 5 s on 16 vCPUs (AMD EPYC).", "DD-RSH-CAM relaxation, with a search for lower states, in our DFT code, 5 runs (96 atoms): 19 to 38 s each on one H200.", "DD-RSH-CAM single point, with a search for lower states, in our DFT code (96 atoms): 18 s on one H200.", "r²SCAN+rVV10 single point, with a search for lower states, in our DFT code, 4 runs (96 atoms): 36 to 48 s each on 8 vCPUs (AMD EPYC).", "r²SCAN+rVV10 single point of a reference in our DFT code, 2 runs (1 to 12 atoms): 3 to 7 s each on 8 vCPUs (AMD EPYC).", "G₀W₀ of the host in our DFT code (4 atoms): 4 s on 32 vCPUs (AMD EPYC).", "G₀W₀ of a doped supercell in our DFT code, 2 runs (96 atoms): 35 s each on 16 vCPUs (AMD EPYC)."]}